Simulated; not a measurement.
{"formula": "Sb2Te", "space_group": "P-3m1", "property": "dilute substitutional solute", "of": {"solute": "In"}, "method": {"name": "r²SCAN+rVV10 supercell, relaxed in a fixed cell and corrected for its strain", "program": "dft", "known_error": "In pure non-magnetic metals, plain r²SCAN missed 22 measured heats of solution by 0.13 eV on average and up to 0.5, 32 changes of volume by 0.6 Å³ and up to 3.8, with transition metals' the worst, and 18 bindings with a vacancy by 0.07 eV and up to 0.2, and all three heats at saturation were 0.3 to 0.7 eV too high; no compound was checked."}, "notes": ["One atom of In took the place of one of Sb or Te in a supercell of 63 atoms that repeats every 11.4 Å, and the atoms were relaxed in the fixed cell. Each of five unlike sites was calculated.", "An element's sites are numbered in the order in which the structure lists them.", "The values leave out spin–orbit coupling."], "caution": "Some of these results are doubtful; see the notes after them.", "values": {"replaces": "Sb", "site": ["Sb", "2d", "1/3", "2/3", 0.11], "heat_of_solution_from_its_element_eV": -0.63, "chemical_potential_of_the_replaced_atom_for_that_heat_from_its_element_eV": 0.0, "heat_of_solution_at_saturation_eV": 0.09, "change_of_volume_Å3_per_solute_atom": -6.5}, "structure": {"cell": {"a": 4.31, "c": 17.787}, "sites": [["Sb", "2c", 0, 0, 0.3489], ["Sb", "2d", "1/3", "2/3", 0.11], ["Sb", "2d", "1/3", "2/3", 0.4343], ["Te", "1a", 0, 0, 0], ["Te", "2d", "1/3", "2/3", 0.7948]], "relaxed_in": "r²SCAN+rVV10", "starting_structure": "a calculated one from the Materials Project"}, "ground_state": {"method": "r²SCAN+rVV10", "program": "dft", "energy_above_hull_meV_per_atom": 6, "magnetic_order": "none"}, "notes_on_the_results": {"notes": ["Its heat of solution on Sb2 is −0.63 eV, counted from fcc In (space group Fm-3m), so dissolving it gives off heat. That is for the growth of the host that favours the solute most, with a chemical potential, counted from the element at 0 K, of 0.00 eV for Sb, in equilibrium with elemental Sb. The heat would be 0.14 eV on Sb1, 0.16 eV on Sb3, 0.27 eV on Te2 and 0.72 eV on Te1, in the growth that favours each. At saturation the heat on Sb2 is 0.09 eV, with chemical potentials, counted from the elements at 0 K, of −0.72 eV for In and 0.00 eV for Sb, in equilibrium with elemental Sb, solid Sb₈Te₉ and solid In₂Te₃ from our own calculations. That heat depends on how stable solid In₂Te₃ really is, for which only a predicted structure was used. The higher the heat at saturation, the less dissolves.", "With the In on Sb2, relaxing moves the nearest atoms: 6 Te by 0.04 Å inwards. The In ends 0.03 Å off the site, and as nearest neighbours has 6 Te at 2.99 to 3.11 Å. By the cell's stress and the host's bulk modulus, each atom of In would shrink the crystal by 6.5 Å³, or 20% of a mean atom's volume. The solute is set against the supercell relaxed without it, which lies 0.02 eV above the undistorted crystal. This state has no moments, and no run started with one on the solute.", "On Sb1 the In would change the volume by −3.7 Å³, and has 3 Sb at 2.92 Å and 3 Te at 3.45 Å. On Sb3 it would change the volume by −4.0 Å³, and has 6 Sb at 2.89 to 3.42 Å. On Te2 it would change the volume by −9.7 Å³, and has 6 Sb at 2.95 to 3.31 Å. On Te1 it would change the volume by −14.0 Å³, and has 6 Sb at 2.97 Å.", "No site between the atoms was calculated. Each cell was relaxed again after the In had been pushed 0.3 Å off its place, so that no symmetry could hold it. That gained no more than 0.02 eV. A lower form may still have been missed. Zero-point motion and the entropy of vibrations are left out.", "Only the neutral solute was calculated. The host's bands only touch or overlap slightly, so the real crystal may have a gap, and a charged solute may then cost less.", "The remaining notes are on the crystal's structure and ground state.", "The ground state's bands, in r²SCAN+rVV10, touch or overlap only slightly, and that functional can close a real gap."]}, "run_times": {"this_property": ["Choice of a supercell: 4 s on 16 vCPUs (Intel Xeon).", "r²SCAN+rVV10 single point, 3 runs (9 atoms, 168 k-points): 12 to 13 s each on 4 vCPUs (AMD EPYC), summing to 38 s.", "r²SCAN+rVV10 single point, 15 runs (63 atoms): from 36 s to 67 s (both of those: 24 k-points) on 16 vCPUs (AMD EPYC), summing to 14 min.", "r²SCAN+rVV10 relaxation in a fixed cell, 15 runs (63 atoms, 9 k-points): from 35 s (6 steps) to 2.0 min (7 steps) on 16 vCPUs (AMD EPYC), summing to 17 min.", "Together these used 8.4 vCPU-hours.", "Its runs, timed or not, include those on the perfect crystal, but not any shared ones behind its elements' energies and its competing phases."]}}